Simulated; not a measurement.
{"formula": "K3ZnH5", "space_group": "I4/mcm", "property": "electronic permittivity and Born charges", "method": {"name": "HSE06 perturbation theory, with the ions held, on the structure from r²SCAN", "program": "dft", "known_error": "In our tests of HSE06 on 19 crystals without moments, the electronic permittivity was typically 2% from the measured one, and at worst 35% too low."}, "notes": ["The indices and the reflectance, at normal incidence, hold well below the gap and above the vibrations, and the polarisability is by Clausius and Mossotti's relation. A single permittivity is a mean over directions, and the single index and the reflectance follow from the mean electronic permittivity. The principal indices are listed lowest first, and the birefringence is their spread.", "Tensors have x along a and y in the plane of a and b, and a Born tensor is that of the atom at its site's listed position, with a row for each direction of the field. An element's sites are numbered in the structure's order.", "The structure's stability wasn't tested in HSE06.", "The remaining notes are on the crystal's structure and ground state.", "The gap in r²SCAN is typically 20 to 30% too narrow, by our tests."], "structure": {"cell": {"a": 7.462, "c": 11.124}, "sites": [["K", "4a", 0, 0, 0.25], ["K", "8h", 0.179, 0.679, 0], ["Zn", "4b", 0, 0.5, 0.25], ["H", "4c", 0, 0, 0], ["H", "16l", 0.125, 0.625, 0.3379]], "relaxed_in": "r²SCAN", "starting_structure": "a measured one, of the deuterated compound, from the Crystallography Open Database"}, "values": {"electronic_permittivity": 2.81, "refractive_index": 1.68, "principal_refractive_indices": [1.669, 1.669, 1.687], "birefringence": 0.018, "reflectance_below_the_gap": 0.064, "electronic_polarisability_Å3_per_formula_unit": 13.9, "electronic_permittivity_tensor": [[2.79, 0, 0], [0, 2.79, 0], [0, 0, 2.85]], "born_charges_e": [{"site": "K1", "mean": 1.08, "tensor": [[1.16, 0, 0], [0, 1.16, 0], [0, 0, 0.94]]}, {"site": "K2", "mean": 1.04, "tensor": [[0.98, 0.09, 0], [0.09, 0.98, 0], [0, 0, 1.14]]}, {"site": "Zn", "mean": 0.84, "tensor": [[0.81, 0, 0], [0, 0.81, 0], [0, 0, 0.92]]}, {"site": "H1", "mean": -0.98, "tensor": [[-0.97, 0.07, 0], [-0.07, -0.97, 0], [0, 0, -1.0]]}, {"site": "H2", "mean": -0.75, "tensor": [[-0.74, -0.15, -0.15], [-0.15, -0.74, -0.15], [-0.15, -0.15, -0.78]]}]}, "ground_state": {"method": "r²SCAN", "program": "dft", "energy_above_hull_meV_per_atom": 0, "magnetic_order": "none"}, "run_times": {"this_property": ["HSE06 single point (18 atoms, 2×2×2 k-mesh): 7 s on 16 vCPUs (AMD EPYC).", "HSE06 DFPT permittivity and Born charges with their ground state (18 atoms, 2×2×2 k-mesh, further k-points of its own for the field's response): 25 s on 16 vCPUs (AMD EPYC).", "Together these used 8.5 vCPU-minutes."]}}